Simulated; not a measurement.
{"step": "Ti(N(CH3)2)Cl* → TiCl* + N(CH3)2*", "face": "C49-TiSi₂(021)", "about": "Part of a network of reactions for the thermal atomic layer deposition of TiSi2 on itself. The slab was cut from the crystal at rev-vdW-DF2's lattice (a = 3.537, b = 13.585, c = 3.572 Å), and is 8.6 Å thick, with its lowest 56% of atoms held and Si outermost. In rev-vdW-DF2 it had the lowest surface energy, by only 0.1%, of 34 endings of 9 low-index faces that aren't polar, each in its smallest cell, at chemical potentials midway between those of the film's equilibria with its two neighbouring solids. In rev-vdW-DF2's tests of this slab with Cl, CO and an adatom, a finer k-mesh than the energies' moved an energy of adsorption by up to 0.010 eV (0.7%), a wider cell (where the site was the same) by 0.01 eV (0.8%), and more held layers by 0.04 eV (3.3%), where the percentages are of those energies' mean size. By rev-vdW-DF2's static energies this ending would take up more Si even at the film's Si-poor limit, so a lone fragment here binds to a face that would probably be partly covered. The solid TiSi2 of a cycle's reactions is the usual form, against which this one's static energy is -0.015 eV an atom in rev-vdW-DF2. The film is taken to be this form of the crystal, though it may grow in another, or be amorphous.", "method": "Plane-wave PAW DFT in our DFT code. rev-vdW-DF2 made the structures and vibrations, from starts that learned potentials proposed, and r²SCAN+rVV10, optB88-vdW and RPBE are single points on those structures. optB88-vdW is close kin to rev-vdW-DF2, so their agreement shows little, and RPBE has no dispersion, so it binds large fragments too weakly. A star marks what is adsorbed. Each fragment is alone in its cell on a clean face, where a film that grows is crowded and rough. Energies are electronic, with no zero-point energy unless they say so. The slab is Ti30Si60, with its lowest 50 atoms held, in a cell of 1.36 nm² by 25 Å, with a dipole correction. Its k-mesh is 2×2 shifted for structures and 3×3 for energies, which are extrapolated from a Gaussian smearing of 0.2 eV. Each energy had a search for lower electronic states. rev-vdW-DF2's also tested for a magnet, and the other methods have spin only where it found one. Wavenumbers are with the slab held still, so by the reduced mass the stretch of a bond to one of its atoms is too low, by up to about half where that atom is much the lighter. Reactants and products are each at their lowest found, and apart, from runs that aren't among those timed here. Atoms count as bonded within 1.22 times the sum of their covalent radii plus 0.1 Å, and hollows of different stacking aren't told apart.", "search": "The learned potential PET-MAD began 18 scans and 40 guesses with the bonds half made, and refined the lowest, which it also tried at 24 other places. Another learned potential climbed from 32 copies of the lowest tops. DFT tried 1 of the lowest paths, and a lower one may exist. Moves between sites and conformers are taken to be faster than the step. One calculator jumped between all these structures, which is the likely cause of any warning on its trajectory's energy.", "known_errors": ["Against 15 barriers of small molecules on Ru, Rh, Ir and NiAl, derived from measurements (three are those of functionals that match molecular beams, one of them RPBE), the mean absolute error was 0.41 eV (46% of the mean size) in rev-vdW-DF2, 0.50 (55%) in r²SCAN+rVV10, 0.35 (39%) in optB88-vdW and 0.16 (18%) in RPBE. On average rev-vdW-DF2 put the 7 from the gas 0.56 eV (77%) too low, the 5 splittings on the surface 0.29 eV (31%) too low and the 3 recombinations 0.28 eV (22%) too high. In rev-vdW-DF2, 29 differences between them of over 0.2 eV (0.87 on average) were 58% off, and 86% had the right sign. So rev-vdW-DF2 missed our pass mark (0.2 eV and 25%, with differences under 50% off and 85% right in sign). RPBE met it. Trends between faces are barely tested. No measured case had a halogen, a precursor or a large ligand, or was on Mo or a silicide.", "In all 26 whole reactions that were checked against tabulated enthalpies (of metal halides, carbonyls and RuO₄), all four methods put the way from the gaseous precursor to the film too far uphill, by a mean 1.6 to 1.9 eV a molecule (47% to 57% of the mean size). Their spread doesn't show this error, and how it's shared among the steps is unknown.", "A random 162 steps were searched again on PET-MAD alone, about three times as hard and from another seed. In rev-vdW-DF2 its top was over 0.1 eV lower (about 14% of a typical barrier) in 24, and that much higher in 11. Only 10 of the lower ones were converged saddles that lead to the products, and those were at most 0.5 eV lower.", "As a test of the program alone, VASP made r²SCAN+rVV10 single points on the same structures for 1099 steps of smaller fragments without spin. Its barriers differed from our DFT code's by a mean 0.004 eV (0.6% of their mean size), and by at most 0.03."], "outcome": "The top is a saddle that was converged on DFT's forces, with a negative curvature along its mode. DFT relaxations from its two sides gave the structures before and after it. Those could stop at 0.05 eV/Å, so either may be a shelf and no true minimum.", "top_above_the_reactants_eV": {"rev-vdW-DF2": 0.29, "r²SCAN+rVV10": 0.31, "optB88-vdW": 0.27, "RPBE": -0.02, "range": "0.33 eV, 148% of their mean size (0.04 eV without RPBE)"}, "reaction_energy_eV": {"rev-vdW-DF2": -0.22, "r²SCAN+rVV10": -0.21, "optB88-vdW": -0.2, "RPBE": -0.23, "range": "0.03 eV, 14% of their mean size (0.02 eV without RPBE)", "signs": "agree"}, "rates": {"about": "By transition-state theory, at kT/h over the highest in free energy of the top and the two sides, with no tunnelling, diffusion or count of equivalent paths. Where two fragments meet, a constant is per site, and is to be multiplied by both coverages. The adsorbate's atoms vibrate harmonically on a rigid slab, with imaginary modes and those under 50 cm⁻¹ raised to that, which understates the entropy of what is loosely bound.", "°C": [200, 300, 400], "forward": {"rev-vdW-DF2_zero_point_change_to_the_top_eV": -0.02, "rev-vdW-DF2_prefactor_over_the_top_at_300_°C_per_s": "1.1e+13", "log10_rate_constant_per_s": {"rev-vdW-DF2": [10.2, 10.7, 11.1], "r²SCAN+rVV10": [10.0, 10.5, 10.9], "optB88-vdW": [10.4, 10.9, 11.2], "RPBE": [13.0, 13.1, 13.1], "range": [3.0, 2.6, 2.2], "range_without_RPBE": [0.4, 0.4, 0.3]}}, "backward": {"rev-vdW-DF2_zero_point_change_to_the_top_eV": -0.03, "rev-vdW-DF2_prefactor_over_the_top_at_300_°C_per_s": "1.8e+13", "log10_rate_constant_per_s": {"rev-vdW-DF2": [8.1, 9.0, 9.7], "r²SCAN+rVV10": [7.9, 8.9, 9.6], "optB88-vdW": [8.6, 9.4, 10.0], "RPBE": [10.8, 11.3, 11.7], "range": [2.9, 2.4, 2.1], "range_without_RPBE": [0.7, 0.5, 0.4]}}}, "in_rev-vdW-DF2": {"apart": {"Ti(N(CH3)2)Cl*": "Ti to 4 Si and 2 Ti; N to 1 Si", "TiCl*": "Ti to 4 Si and 2 Ti", "N(CH3)2*": "N to 1 Si and 1 Ti"}, "along_the_path": {"before": {"eV_against_the_top_on_the_structures_mesh": -0.2, "parting_Ti1–N6_Å": 2.23, "bonded": "Ti to 4 Si and 2 Ti; N to 1 Si"}, "top": {"eV_against_the_top_on_the_structures_mesh": 0.0, "parting_Ti1–N6_Å": 3.05, "bonded": "Ti to 4 Si and 2 Ti; N to 1 Si"}, "after": {"eV_against_the_top_on_the_structures_mesh": -0.07, "parting_Ti1–N6_Å": 3.66, "bonded": "Ti to 4 Si and 2 Ti; N to 1 Si"}}, "at_the_top": {"bonds_to_the_slab_Å": {"Ti1–Si(s)": [2.52, 2.52, 2.69, 2.73], "Ti1–Ti(s)": [2.93, 2.93], "N6–Si(s)": [1.76]}, "own_bonds_Å": {"C2–N6": 1.46, "N6–C7": 1.46, "Ti1–Cl11": 2.24}, "bader_charge_e": 0.02, "bader_charges_e": {"Ti1": 1.28, "C2": 0.33, "N6": -1.4, "C7": 0.33, "Cl11": -0.61}, "work_function_eV": {"clean": 4.95, "with_it": 4.85}, "d_band_centre_of_the_bonded_atoms_when_clean_eV": 1.01, "largest_move_of_a_slab_atom_Å": 0.41, "wavenumbers_cm-1": "38i 46 59 81 103 136 161 187 191 225 269 292 305 412 533 938 1029 1063 1111 1136 1228 1382 1406 1413 1427 1429 1448 2889 2892 2955 2959 3004 3006", "structure_Å": "Ti1 0.00 0.00 0.80; C2 1.12 3.12 2.77; H3 0.75 2.66 3.71; H4 0.26 3.50 2.21; H5 1.78 3.97 3.03; N6 1.84 2.12 1.99; C7 2.91 1.51 2.78; H8 3.38 0.68 2.22; H9 3.69 2.25 3.03; H10 2.50 1.10 3.71; Cl11 -0.30 -0.34 2.99; Si(s) -0.33 -0.38 -1.88; Ti(s) 2.23 -0.19 -1.09; Ti(s) -0.50 2.18 -1.09; Si(s) 0.53 -2.22 -0.28; Si(s) -2.27 0.21 -0.28; Si(s) 1.73 1.99 0.24"}}, "run_times": ["a search for a fragment's poses with the learned potential PET-MAD (101 atoms): 929 s on 16 vCPUs (Intel Xeon).", "a search for a step's saddles with the learned potential PET-MAD (101 atoms): 2,154 s on 16 vCPUs (Intel Xeon).", "rev-vdW-DF2 search for a saddle and its ends in our DFT code, with the learned potential PET-MAD choosing the steps (101 atoms): 551 s on 16 vCPUs (Intel Xeon).", "rev-vdW-DF2 relaxation of a slab in our DFT code (90 atoms): 52 s on 16 vCPUs (Intel Xeon).", "rev-vdW-DF2 single point on a slab in our DFT code, with a search for lower electronic states, 3 runs (90 to 101 atoms): 31 to 283 s each on 16 vCPUs (AMD EPYC, Intel Xeon).", "r²SCAN+rVV10 single point on a slab in our DFT code, with a search for lower electronic states, 2 runs (90 to 101 atoms): 119 to 148 s each on 16 vCPUs (AMD EPYC).", "optB88-vdW single point on a slab in our DFT code, with a search for lower electronic states, 2 runs (90 to 101 atoms): 33 to 177 s each on 16 vCPUs (AMD EPYC, Intel Xeon).", "RPBE single point on a slab in our DFT code, with a search for lower electronic states, 2 runs (90 to 101 atoms): 44 to 53 s each on 16 vCPUs (AMD EPYC).", "searches for saddles and their ends with a learned potential, and not DFT (101 atoms): 46 s on one shared H100.", "rev-vdW-DF2 force constants of an adsorbate by finite differences in our DFT code, 2 runs (101 atoms): 616 to 1,122 s each on 16 vCPUs (Intel Xeon)."]}